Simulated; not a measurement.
{"material": "ScAs on c-BN(110)", "family": "contacts to nitride semiconductors", "design": {"semiconductor": "c-BN", "face": "(110)", "contact": "ScAs"}, "name": "ScAs on c-BN(110)", "semiconductor": "c-BN", "semiconductor_face": "(110)", "contact": "ScAs", "contact_structure": "rock salt", "contact_space_group": "Fm-3m", "spin": "none, so any magnetic order is left out", "terminating_element": null, "segregated_element": null, "method": "Periodic cells of alternating semiconductor and contact, each with two interfaces and its own orientation of the contact, which takes the strain. The learned potential PET-MAD chose each cell's endings and arrangement. Our DFT code then relaxed all but the semiconductor's middle in r²SCAN (PAW, 480 eV). A barrier joins r²SCAN's Fermi level to the bulk's HSE06 band edges through the electrostatic potential in that middle, with spin–orbit coupling in the valence edge. It and the interface energy are means of the cell's two interfaces. The interface energy is against the bulk semiconductor and the strained contact, whose strain energy is the learned potential's, at the chemical potentials given, and against the pure element for any added atoms. A relaxation has settled once its forces are under 0.12 eV/Å and the next step promises under 0.03 eV, or once they are under 0.35 eV/Å and two steps have gained under 0.03 eV.", "check_against_measurements": {"summary": "This method failed its comparison with measurements on such contacts. Against published electron barriers of 13 contacts on GaN and AlN, it was 1.16 eV off (root mean square), though studies of n-type and p-type layers differ by more than that among themselves. Within one study, the difference between two contacts was 1.00 eV off, which is worse than the 0.42 eV of predicting none. AlGaN₂, BN, most compounds and interface energies are unchecked. That comparison came before the search was made to favour stoichiometric faces, and a rerun of most of its cases was still worse than predicting none. The calculated gaps of GaN and AlN are 3.15 and 5.61 eV, against a measured 3.43 (Liu et al., MRS Proceedings) and 6.02 (Physical Review B 82, 075208, 2010). So these values are this method's, and aren't known to be a real contact's.", "properties": {}}, "notes": ["arsenic's chemical potential is against its layers as r²SCAN relaxed them, which lie much further apart than in grey arsenic", "every interface is clean and at 0 K; the search lets the outer 3 to 4 Å of each crystal mix, which for a reactive metal can take up most or all of the contact, as that may be only 11 Å thick", "the search is short and can miss the lowest arrangement, and the barriers have no image lowering or band bending", "the k-mesh is shifted to leave out the zone's centre, so states at a band's very edge aren't sampled; a negative barrier means that the Fermi level lies in the band, and its size is rough", "VASP supplied the band edges' small steps from the k-mesh to the true extrema, and the spin–orbit shift"], "electron_barrier_eV": 2.76, "hole_barrier_eV": 3.02, "hse06_band_gap_eV": 5.78, "interface_energy_J_per_m2": 2.89, "values_are": "means over the cells", "cells_without_a_result": 0, "barrier_standard_error_eV": 0.19, "barrier_standard_error_is": "from the 0.27 eV by which such a contact's cells usually scatter", "chemical_potentials_against_the_elements_eV": {"B": -1.32, "N": -1.32, "Sc": -1.61, "As": -1.61}, "cells": [{"contact_face": "(100)", "contact_strains_percent": [-1.0, -6.7], "area_angstrom2": 55.4, "formula": "As20B96N96Sc20", "electron_barrier_eV": 2.81, "hole_barrier_eV": 2.97, "interface_energy_J_per_m2": 2.87, "k_mesh": [4, 4, 1], "largest_force_eV_per_angstrom": 0.298, "relaxation_settled": true, "thickest_mixed_layer_angstrom": 0.0, "contact_atoms": 40, "contact_atoms_over_3.6_angstrom_from_the_semiconductors": 24, "structure_from_the_learned_potential": {"lattice_angstrom": [[0.0, 7.227, 0.0], [-7.665, 0.0, 0.0], [2.545, -1.803, 34.687]], "species": ["As", "As", "Sc", "Sc", "Sc", "Sc", "As", "As", "Sc", "Sc", "As", "As", "As", "As", "Sc", "Sc", "N", "N", "B", "B", "B", "B", "N", "N", "N", "N", "B", "B", "B", "B", "N", "N", "N", "N", "B", "B", "B", "B", "N", "N", "N", "N", "B", "B", "B", "B", "N", "N", "N", "N", "B", "B", "B", "B", "N", "N", "N", "N", "B", "B", "B", "B", "N", "N", "B", "B", "N", "B", "B", "N", "N", "N", "N", "N", "B", "B", "N", "N", "N", "N", "N", "N", "B", "B", "B", "B", "B", "B", "N", "N", "N", "N", "N", "N", "B", "B", "B", "B", "B", "B", "N", "N", "N", "N", "N", "N", "B", "B", "B", "B", "B", "B", "N", "N", "N", "N", "N", "N", "B", "B", "B", "B", "B", "B", "N", "N", "N", "N", "N", "N", "B", "B", "B", "B", "B", "B", "N", "N", "N", "N", "N", "N", "B", "B", "B", "B", "B", "B", "N", "B", "B", "N", "N", "N", "B", "B", "N", "B", "N", "B", "N", "N", "B", "B", "B", "B", "N", "N", "N", "N", "B", "B", "B", "B", "N", "N", "N", "N", "B", "B", "B", "B", "N", "N", "N", "N", "B", "B", "B", "B", "N", "N", "N", "N", "B", "B", "B", "B", "N", "N", "N", "N", "B", "B", "B", "B", "N", "N", "Sc", "Sc", "As", "As", "As", "As", "Sc", "Sc", "As", "As", "Sc", "Sc", "Sc", "Sc", "As", "As", "Sc", "As", "Sc", "As", "Sc", "As", "Sc", "As"], "cartesian_positions_angstrom": [[-2.547, 2.959, -14.638], [-2.547, 6.572, -14.639], [-0.628, 4.773, -14.55], [-0.628, 1.16, -14.55], [-4.464, 4.773, -14.543], [-4.464, 1.16, -14.542], [-6.378, 2.969, -14.455], [-6.378, 6.582, -14.455], [-2.54, 2.914, -11.874], [-2.54, 6.528, -11.876], [-0.66, 1.098, -11.781], [-0.66, 4.712, -11.781], [-4.422, 4.711, -11.77], [-4.422, 1.098, -11.766], [-6.377, 2.952, -11.554], [-6.377, 6.564, -11.552], [-2.552, 2.66, -9.628], [-2.556, 6.274, -9.631], [-3.865, 5.5, -9.557], [-3.863, 1.889, -9.548], [-1.24, 1.897, -9.537], [-1.247, 5.506, -9.538], [-5.161, 2.673, -9.516], [-7.606, 2.672, -9.51], [-7.608, 6.277, -9.509], [-5.162, 6.284, -9.513], [-6.383, 1.968, -9.227], [-6.383, 5.572, -9.231], [-2.554, -0.017, -8.367], [-2.559, 3.599, -8.367], [-3.836, 4.496, -8.37], [-1.274, 0.879, -8.36], [-1.278, 4.491, -8.359], [-3.837, 0.876, -8.36], [-5.109, -0.001, -8.28], [-7.667, 3.616, -8.279], [-5.101, 3.613, -8.285], [-0.001, 0.001, -8.282], [-6.384, 4.483, -8.255], [-6.387, 0.876, -8.255], [-2.559, 6.321, -7.048], [-2.554, 2.707, -7.052], [-3.825, 5.411, -7.032], [-1.283, 1.803, -7.025], [-3.825, 1.802, -7.024], [-1.284, 5.42, -7.028], [-5.1, 6.32, -7.001], [-0.008, 2.71, -7.0], [-7.671, 6.323, -7.003], [-5.103, 2.71, -7.004], [-6.386, 5.429, -6.954], [-6.387, 1.816, -6.951], [-2.559, -0.007, -5.756], [-2.555, 3.605, -5.758], [-3.825, 4.509, -5.759], [-3.829, 0.897, -5.749], [-1.29, 0.894, -5.755], [-1.288, 4.514, -5.755], [-5.105, -0.002, -5.73], [-0.007, 3.617, -5.731], [-0.009, -0.001, -5.731], [-5.102, 3.613, -5.732], [-6.39, 0.9, -5.719], [-6.386, 4.516, -5.721], [-1.283, 5.422, -4.466], [-3.831, 1.81, -4.464], [-2.563, 6.318, -4.483], [-1.28, 1.803, -4.468], [-3.833, 5.414, -4.47], [-2.553, 2.705, -4.483], [-7.671, 2.708, -4.469], [-5.107, 6.32, -4.466], [-5.11, 2.711, -4.468], [-7.67, 6.322, -4.466], [-6.387, 1.812, -4.45], [-6.388, 5.424, -4.45], [-1.278, 4.517, -3.194], [-1.278, 0.903, -3.194], [-6.387, 4.517, -3.194], [-6.387, 0.903, -3.194], [-3.832, 4.517, -3.194], [-3.832, 0.903, -3.194], [0.0, 0.0, -3.194], [0.0, 3.613, -3.194], [-5.11, 0.0, -3.194], [-5.11, 3.613, -3.194], [-2.555, 0.0, -3.194], [-2.555, 3.613, -3.194], [0.0, 6.323, -1.916], [0.0, 2.71, -1.916], [-5.11, 6.323, -1.916], [-5.11, 2.71, -1.916], [-2.555, 6.323, -1.916], [-2.555, 2.71, -1.916], [-6.387, 1.807, -1.916], [-6.387, 5.42, -1.916], [-3.832, 1.807, -1.916], [-3.832, 5.42, -1.916], [-1.278, 1.807, -1.916], [-1.278, 5.42, -1.916], [-6.387, 0.903, -0.639], [-6.387, 4.517, -0.639], [-3.832, 0.903, -0.639], [-3.832, 4.517, -0.639], [-1.278, 0.903, -0.639], [-1.278, 4.517, -0.639], [-5.11, 3.613, -0.639], [-5.11, 7.227, -0.639], [-2.555, 3.613, -0.639], [-2.555, 7.227, -0.639], [0.0, 3.613, -0.639], [0.0, 7.227, -0.639], [-5.11, 2.71, 0.639], [-5.11, 6.323, 0.639], [-2.555, 2.71, 0.639], [-2.555, 6.323, 0.639], [-7.665, 2.71, 0.639], [-7.665, 6.323, 0.639], [-3.832, 5.42, 0.639], [-3.832, 1.807, 0.639], [-1.278, 5.42, 0.639], [-1.278, 1.807, 0.639], [-6.387, 5.42, 0.639], [-6.387, 1.807, 0.639], [-3.832, 4.517, 1.916], [-3.832, 0.903, 1.916], [-1.278, 4.517, 1.916], [-1.278, 0.903, 1.916], [-6.387, 4.517, 1.916], [-6.387, 0.903, 1.916], [-2.555, 0.0, 1.916], [-2.555, 3.613, 1.916], [0.0, 0.0, 1.916], [0.0, 3.613, 1.916], [-5.11, 0.0, 1.916], [-5.11, 3.613, 1.916], [-2.555, 6.323, 3.194], [-2.555, 2.71, 3.194], [0.0, 6.323, 3.194], [0.0, 2.71, 3.194], [-5.11, 6.323, 3.194], [-5.11, 2.71, 3.194], [-1.278, 1.807, 3.194], [-1.278, 5.42, 3.194], [-6.387, 1.807, 3.194], [-6.387, 5.42, 3.194], [-3.832, 1.807, 3.194], [-3.832, 5.42, 3.194], [-6.39, 0.898, 4.469], [-7.67, -0.002, 4.456], [-7.665, 3.618, 4.454], [-1.281, 4.514, 4.466], [-1.284, 0.9, 4.467], [-6.385, 4.515, 4.468], [-5.108, -0.0, 4.465], [-2.561, -0.001, 4.468], [-3.835, 0.902, 4.48], [-2.554, 3.612, 4.467], [-3.83, 4.508, 4.478], [-5.107, 3.612, 4.475], [-7.67, 6.315, 5.723], [-7.67, 2.706, 5.722], [-6.387, 1.806, 5.73], [-1.283, 5.415, 5.729], [-1.285, 1.807, 5.728], [-6.384, 5.423, 5.73], [-5.107, 6.32, 5.755], [-2.561, 2.705, 5.755], [-5.109, 2.699, 5.76], [-2.555, 6.318, 5.755], [-3.832, 1.8, 5.759], [-3.831, 5.417, 5.752], [-0.002, 3.627, 6.948], [-0.002, 0.006, 6.95], [-6.385, 0.9, 6.997], [-1.288, 4.516, 6.999], [-1.282, 0.905, 6.998], [-6.384, 4.52, 7.0], [-2.564, 3.616, 7.021], [-5.101, 0.008, 7.021], [-5.108, 3.616, 7.025], [-2.561, 0.004, 7.023], [-3.831, 0.904, 7.05], [-3.836, 4.512, 7.041], [-0.002, 2.68, 8.246], [-0.003, 6.287, 8.248], [-6.386, 1.811, 8.272], [-1.282, 5.422, 8.276], [-1.285, 1.817, 8.271], [-6.384, 5.427, 8.276], [-2.55, 6.3, 8.349], [-2.556, 2.691, 8.348], [-5.112, 2.684, 8.35], [-5.116, 6.305, 8.346], [-3.836, 5.41, 8.355], [-3.83, 1.791, 8.367], [-0.003, 0.162, 9.209], [-7.665, 3.778, 9.211], [-6.443, 0.864, 9.499], [-1.225, 4.476, 9.501], [-1.228, 0.865, 9.495], [-6.44, 4.48, 9.5], [-2.526, 0.084, 9.532], [-5.14, 3.7, 9.536], [-2.526, 3.704, 9.529], [-5.144, 0.082, 9.54], [-3.831, 4.476, 9.62], [-3.833, 0.853, 9.626], [-7.663, 1.152, 11.535], [0.004, 4.766, 11.537], [-5.707, 2.912, 11.761], [-5.708, 6.526, 11.762], [-1.945, 6.526, 11.777], [-1.945, 2.914, 11.773], [-3.826, 4.732, 11.863], [-3.825, 1.118, 11.866], [0.0, 1.17, 14.447], [0.001, 4.783, 14.447], [-5.75, 2.974, 14.534], [-5.751, 6.588, 14.535], [-1.914, 6.587, 14.542], [-1.915, 2.974, 14.54], [-3.833, 4.773, 14.631], [-3.833, 1.16, 14.632], [-3.831, 4.775, 17.392], [-5.747, 2.968, 17.338], [-7.664, 4.775, 17.283], [-1.915, 2.968, 17.342], [-3.831, 1.162, 17.392], [-5.747, 6.581, 17.339], [-7.664, 1.162, 17.283], [-1.915, 6.581, 17.343]]}, "structure_relaxed_in_r2scan": {"lattice_angstrom": [[0.0, 7.227, 0.0], [-7.665, 0.0, 0.0], [2.555, -1.816, 34.651]], "species": ["As", "As", "Sc", "Sc", "Sc", "Sc", "As", "As", "Sc", "Sc", "As", "As", "As", "As", "Sc", "Sc", "N", "N", "B", "B", "B", "B", "N", "N", "N", "N", "B", "B", "B", "B", "N", "N", "N", "N", "B", "B", "B", "B", "N", "N", "N", "N", "B", "B", "B", "B", "N", "N", "N", "N", "B", "B", "B", "B", "N", "N", "N", "N", "B", "B", "B", "B", "N", "N", "B", "B", "N", "B", "B", "N", "N", "N", "N", "N", "B", "B", "N", "N", "N", "N", "N", "N", "B", "B", "B", "B", "B", "B", "N", "N", "N", "N", "N", "N", "B", "B", "B", "B", "B", "B", "N", "N", "N", "N", "N", "N", "B", "B", "B", "B", "B", "B", "N", "N", "N", "N", "N", "N", "B", "B", "B", "B", "B", "B", "N", "N", "N", "N", "N", "N", "B", "B", "B", "B", "B", "B", "N", "N", "N", "N", "N", "N", "B", "B", "B", "B", "B", "B", "N", "B", "B", "N", "N", "N", "B", "B", "N", "B", "N", "B", "N", "N", "B", "B", "B", "B", "N", "N", "N", "N", "B", "B", "B", "B", "N", "N", "N", "N", "B", "B", "B", "B", "N", "N", "N", "N", "B", "B", "B", "B", "N", "N", "N", "N", "B", "B", "B", "B", "N", "N", "N", "N", "B", "B", "B", "B", "N", "N", "Sc", "Sc", "As", "As", "As", "As", "Sc", "Sc", "As", "As", "Sc", "Sc", "Sc", "Sc", "As", "As", "Sc", "As", "Sc", "As", "Sc", "As", "Sc", "As"], "cartesian_positions_angstrom": [[-2.555, 3.018, -14.617], [-2.555, 6.632, -14.617], [-0.643, 4.831, -14.542], [-0.643, 1.218, -14.542], [-4.468, 4.831, -14.542], [-4.468, 1.218, -14.542], [-6.388, 3.026, -14.446], [-6.388, 6.64, -14.446], [-2.555, 2.942, -11.844], [-2.556, 6.555, -11.844], [-0.687, 1.142, -11.736], [-0.687, 4.756, -11.735], [-4.424, 4.755, -11.737], [-4.424, 1.142, -11.736], [-6.388, 3.0, -11.516], [-6.388, 6.613, -11.516], [-2.556, 2.677, -9.617], [-2.562, 6.294, -9.617], [-3.869, 5.51, -9.573], [-3.869, 1.902, -9.574], [-1.241, 1.904, -9.566], [-1.248, 5.518, -9.564], [-5.171, 2.685, -9.514], [-7.602, 2.687, -9.506], [-7.603, 6.293, -9.508], [-5.166, 6.302, -9.515], [-6.386, 1.975, -9.212], [-6.381, 5.59, -9.214], [-2.556, 0.008, -8.38], [-2.557, 3.622, -8.383], [-3.838, 4.515, -8.357], [-1.272, 0.896, -8.358], [-1.272, 4.51, -8.355], [-3.837, 0.902, -8.363], [-5.1, 0.015, -8.301], [-7.669, 3.628, -8.293], [-5.1, 3.627, -8.302], [-0.003, 0.016, -8.301], [-6.383, 4.494, -8.253], [-6.384, 0.882, -8.248], [-2.554, 6.33, -7.05], [-2.555, 2.722, -7.049], [-3.824, 5.429, -7.04], [-1.29, 1.814, -7.043], [-3.821, 1.815, -7.044], [-1.284, 5.429, -7.039], [-5.106, 6.331, -7.004], [-0.005, 2.709, -7.001], [-7.666, 6.329, -7.006], [-5.102, 2.717, -7.005], [-6.386, 5.433, -6.965], [-6.383, 1.822, -6.96], [-2.558, 0.003, -5.761], [-2.555, 3.622, -5.762], [-3.829, 4.526, -5.755], [-3.83, 0.912, -5.759], [-1.284, 0.91, -5.759], [-1.276, 4.52, -5.758], [-5.096, 0.0, -5.736], [-0.008, 3.611, -5.736], [-0.012, 0.005, -5.741], [-5.097, 3.618, -5.741], [-6.384, 0.901, -5.725], [-6.388, 4.516, -5.728], [-1.279, 5.422, -4.472], [-3.828, 1.809, -4.471], [-2.552, 6.324, -4.477], [-1.286, 1.81, -4.471], [-3.827, 5.425, -4.469], [-2.558, 2.715, -4.48], [-7.668, 2.706, -4.464], [-5.109, 6.323, -4.463], [-5.104, 2.715, -4.469], [-7.666, 6.327, -4.469], [-6.383, 1.811, -4.457], [-6.389, 5.422, -4.458], [-1.278, 4.517, -3.194], [-1.278, 0.903, -3.194], [-6.387, 4.517, -3.194], [-6.387, 0.903, -3.194], [-3.832, 4.517, -3.194], [-3.832, 0.903, -3.194], [0.0, 0.0, -3.194], [0.0, 3.613, -3.194], [-5.11, 0.0, -3.194], [-5.11, 3.613, -3.194], [-2.555, 0.0, -3.194], [-2.555, 3.613, -3.194], [0.0, 6.323, -1.916], [0.0, 2.71, -1.916], [-5.11, 6.323, -1.916], [-5.11, 2.71, -1.916], [-2.555, 6.323, -1.916], [-2.555, 2.71, -1.916], [-6.387, 1.807, -1.916], [-6.387, 5.42, -1.916], [-3.832, 1.807, -1.916], [-3.832, 5.42, -1.916], [-1.278, 1.807, -1.916], [-1.278, 5.42, -1.916], [-6.387, 0.903, -0.639], [-6.387, 4.517, -0.639], [-3.832, 0.903, -0.639], [-3.832, 4.517, -0.639], [-1.278, 0.903, -0.639], [-1.278, 4.517, -0.639], [-5.11, 3.613, -0.639], [-5.11, 7.227, -0.639], [-2.555, 3.613, -0.639], [-2.555, 7.227, -0.639], [0.0, 3.613, -0.639], [0.0, 7.227, -0.639], [-5.11, 2.71, 0.639], [-5.11, 6.323, 0.639], [-2.555, 2.71, 0.639], [-2.555, 6.323, 0.639], [-7.665, 2.71, 0.639], [-7.665, 6.323, 0.639], [-3.832, 5.42, 0.639], [-3.832, 1.807, 0.639], [-1.278, 5.42, 0.639], [-1.278, 1.807, 0.639], [-6.387, 5.42, 0.639], [-6.387, 1.807, 0.639], [-3.832, 4.517, 1.916], [-3.832, 0.903, 1.916], [-1.278, 4.517, 1.916], [-1.278, 0.903, 1.916], [-6.387, 4.517, 1.916], [-6.387, 0.903, 1.916], [-2.555, 0.0, 1.916], [-2.555, 3.613, 1.916], [0.0, 0.0, 1.916], [0.0, 3.613, 1.916], [-5.11, 0.0, 1.916], [-5.11, 3.613, 1.916], [-2.555, 6.323, 3.194], [-2.555, 2.71, 3.194], [0.0, 6.323, 3.194], [0.0, 2.71, 3.194], [-5.11, 6.323, 3.194], [-5.11, 2.71, 3.194], [-1.278, 1.807, 3.194], [-1.278, 5.42, 3.194], [-6.387, 1.807, 3.194], [-6.387, 5.42, 3.194], [-3.832, 1.807, 3.194], [-3.832, 5.42, 3.194], [-6.383, 0.902, 4.463], [-7.663, 0.0, 4.459], [-7.669, 3.616, 4.458], [-1.287, 4.514, 4.462], [-1.278, 0.902, 4.466], [-6.383, 4.51, 4.463], [-5.105, -0.001, 4.472], [-2.558, 0.002, 4.471], [-3.833, 0.901, 4.474], [-2.561, 3.608, 4.474], [-3.829, 4.515, 4.474], [-5.101, 3.612, 4.474], [-7.665, 6.318, 5.726], [-7.663, 2.708, 5.726], [-6.377, 1.805, 5.736], [-1.288, 5.418, 5.735], [-1.287, 1.808, 5.738], [-6.375, 5.419, 5.734], [-5.103, 6.324, 5.758], [-2.56, 2.709, 5.76], [-5.107, 2.709, 5.759], [-2.558, 6.324, 5.754], [-3.834, 1.804, 5.76], [-3.831, 5.417, 5.76], [0.001, 3.631, 6.958], [0.001, 0.012, 6.96], [-6.383, 0.907, 7.003], [-1.284, 4.52, 7.001], [-1.282, 0.904, 7.002], [-6.376, 4.519, 7.0], [-2.561, 3.615, 7.041], [-5.104, 0.003, 7.039], [-5.096, 3.618, 7.039], [-2.564, 0.004, 7.036], [-3.835, 0.904, 7.047], [-3.827, 4.52, 7.05], [0.002, 2.691, 8.244], [-0.001, 6.303, 8.249], [-6.38, 1.823, 8.296], [-1.283, 5.435, 8.295], [-1.283, 1.824, 8.293], [-6.38, 5.439, 8.292], [-2.55, 6.317, 8.353], [-2.553, 2.703, 8.359], [-5.107, 2.7, 8.354], [-5.107, 6.314, 8.355], [-3.828, 5.42, 8.384], [-3.829, 1.804, 8.381], [0.001, 0.171, 9.209], [-7.665, 3.784, 9.207], [-6.444, 0.877, 9.506], [-1.217, 4.492, 9.506], [-1.218, 0.878, 9.504], [-6.448, 4.492, 9.502], [-2.517, 0.088, 9.567], [-5.147, 3.703, 9.565], [-2.516, 3.702, 9.57], [-5.144, 0.088, 9.567], [-3.831, 4.473, 9.616], [-3.831, 0.862, 9.616], [-7.664, 1.188, 11.512], [0.002, 4.801, 11.512], [-5.7, 2.943, 11.735], [-5.7, 6.556, 11.735], [-1.962, 6.556, 11.735], [-1.962, 2.943, 11.736], [-3.831, 4.742, 11.843], [-3.831, 1.129, 11.843], [0.001, 1.212, 14.444], [0.001, 4.825, 14.444], [-5.744, 3.017, 14.54], [-5.744, 6.63, 14.54], [-1.919, 6.63, 14.54], [-1.919, 3.017, 14.54], [-3.832, 4.817, 14.615], [-3.832, 1.204, 14.615], [-3.832, 4.819, 17.364], [-5.748, 3.012, 17.325], [-7.665, 4.819, 17.285], [-1.916, 3.012, 17.325], [-3.832, 1.205, 17.364], [-5.748, 6.626, 17.325], [-7.665, 1.205, 17.285], [-1.916, 6.626, 17.325]]}}, {"contact_face": "(311)", "contact_strains_percent": [-0.5, -6.7], "area_angstrom2": 46.2, "formula": "As14B79N81Sc17", "electron_barrier_eV": 2.71, "hole_barrier_eV": 3.07, "interface_energy_J_per_m2": 2.92, "rough_electron_barriers_at_the_semiconductors_upper_and_lower_faces_from_the_field_in_its_middle_eV": [2.8, 2.61], "k_mesh": [4, 4, 1], "largest_force_eV_per_angstrom": 0.263, "relaxation_settled": true, "thickest_mixed_layer_angstrom": 0.0, "contact_atoms": 31, "contact_atoms_over_3.6_angstrom_from_the_semiconductors": 19, "structure_from_the_learned_potential": {"lattice_angstrom": [[-5.11, 3.613, 0.0], [-2.555, -7.227, 0.0], [1.822, -1.676, 35.097]], "species": ["As", "As", "Sc", "Sc", "As", "As", "Sc", "Sc", "N", "B", "N", "N", "N", "N", "N", "B", "B", "B", "B", "N", "N", "B", "B", "B", "N", "N", "N", "B", "B", "B", "N", "N", "N", "N", "N", "B", "B", "B", "B", "B", "N", "B", "B", "N", "B", "B", "N", "N", "N", "B", "B", "B", "N", "N", "B", "N", "B", "N", "N", "N", "N", "N", "N", "N", "B", "B", "B", "B", "B", "N", "N", "N", "N", "N", "B", "B", "B", "B", "B", "N", "N", "N", "N", "N", "B", "B", "B", "B", "B", "N", "N", "N", "N", "N", "B", "B", "B", "B", "B", "N", "N", "N", "N", "N", "B", "B", "B", "B", "B", "N", "N", "N", "N", "N", "B", "B", "B", "B", "B", "B", "N", "B", "N", "B", "B", "B", "N", "N", "N", "B", "B", "N", "N", "N", "N", "B", "N", "B", "B", "B", "B", "B", "N", "B", "N", "N", "B", "N", "N", "B", "N", "B", "B", "N", "N", "N", "N", "B", "B", "B", "B", "B", "B", "N", "N", "N", "N", "N", "Sc", "Sc", "Sc", "As", "As", "Sc", "Sc", "As", "As", "Sc", "Sc", "As", "As", "Sc", "Sc", "As", "As", "Sc", "Sc", "As", "As", "Sc", "Sc"], "cartesian_positions_angstrom": [[-0.842, -0.817, -14.148], [-2.112, -4.406, -14.082], [-6.244, -3.197, -13.457], [-5.187, 0.659, -12.772], [-4.262, -1.79, -12.537], [-2.749, 1.816, -12.452], [-2.085, -0.629, -11.72], [-2.993, -3.815, -11.61], [-1.348, -2.517, -11.159], [-1.254, -1.85, -9.718], [-5.108, 2.672, -9.606], [-2.583, -4.637, -9.595], [-2.577, -0.936, -9.593], [-5.134, -1.003, -9.529], [-5.088, -4.55, -9.54], [-3.839, 2.015, -9.375], [-3.851, -1.626, -9.352], [-6.388, -1.671, -9.321], [-3.864, -5.277, -9.292], [-1.288, -2.751, -8.356], [-3.84, 0.885, -8.345], [-5.127, 3.567, -8.347], [-2.566, -0.027, -8.335], [-5.125, -0.001, -8.319], [-3.826, -2.735, -8.318], [-6.402, -2.755, -8.308], [-1.291, 0.851, -8.313], [-2.552, -3.608, -8.286], [-5.105, -3.616, -8.294], [-1.283, -1.819, -7.046], [-2.56, -0.908, -7.032], [-5.112, 2.689, -7.04], [-2.563, -4.533, -7.024], [-5.114, -0.908, -7.009], [-5.107, -4.525, -7.007], [-3.835, 1.798, -7.005], [-6.389, -1.812, -6.982], [-3.83, -1.795, -6.985], [-3.838, -5.436, -6.98], [-7.665, -3.633, -5.747], [-1.28, -2.711, -5.764], [-2.555, -0.009, -5.744], [-5.114, 0.001, -5.734], [-3.832, 0.896, -5.754], [-5.111, -3.614, -5.733], [-2.553, -3.611, -5.738], [-3.836, -2.71, -5.748], [-6.392, -2.717, -5.745], [-3.831, -6.339, -5.747], [-3.836, 1.802, -4.465], [-1.277, -1.811, -4.471], [-6.391, -1.811, -4.459], [-5.113, 2.708, -4.468], [-2.557, -4.517, -4.467], [-3.835, -5.424, -4.464], [-5.119, -0.903, -4.467], [-3.835, -1.802, -4.46], [-2.554, -0.903, -4.471], [-5.114, -4.516, -4.469], [-3.832, -2.71, -3.194], [-3.832, 0.903, -3.194], [-1.278, -2.71, -3.194], [-3.832, -6.323, -3.194], [-6.387, -2.71, -3.194], [-2.555, 0.0, -3.194], [-5.11, -3.613, -3.194], [0.0, 0.0, -3.194], [-2.555, -3.613, -3.194], [-5.11, 0.0, -3.194], [-2.555, -0.903, -1.916], [-5.11, -4.517, -1.916], [-5.11, 2.71, -1.916], [-2.555, -4.517, -1.916], [-5.11, -0.903, -1.916], [-3.832, -5.42, -1.916], [-3.832, -1.807, -1.916], [-6.387, -1.807, -1.916], [-1.278, -1.807, -1.916], [-3.832, 1.807, -1.916], [-3.832, -6.323, -0.639], [-3.832, -2.71, -0.639], [-6.387, -2.71, -0.639], [-1.278, -2.71, -0.639], [-3.832, 0.903, -0.639], [-2.555, -3.613, -0.639], [-2.555, 0.0, -0.639], [-5.11, 0.0, -0.639], [-2.555, -7.227, -0.639], [-5.11, -3.613, -0.639], [-2.555, -4.517, 0.639], [-2.555, -0.903, 0.639], [-5.11, -0.903, 0.639], [-5.11, 2.71, 0.639], [-5.11, -4.517, 0.639], [-1.278, -1.807, 0.639], [-3.832, -5.42, 0.639], [-3.832, 1.807, 0.639], [-6.387, -1.807, 0.639], [-3.832, -1.807, 0.639], [-1.278, -2.71, 1.916], [-3.832, -6.323, 1.916], [-3.832, 0.903, 1.916], [-6.387, -2.71, 1.916], [-3.832, -2.71, 1.916], [-2.555, -7.227, 1.916], [-2.555, -3.613, 1.916], [-5.11, -3.613, 1.916], [-5.11, 0.0, 1.916], [-2.555, 0.0, 1.916], [-5.11, 2.71, 3.194], [-2.555, -4.517, 3.194], [-5.11, -4.517, 3.194], [-5.11, -0.903, 3.194], [-2.555, -0.903, 3.194], [-6.387, -1.807, 3.194], [-1.278, -1.807, 3.194], [-3.832, -1.807, 3.194], [-3.832, 1.807, 3.194], [-3.832, -5.42, 3.194], [-2.551, -7.222, 4.45], [-6.388, -2.702, 4.47], [-5.112, -3.606, 4.453], [-3.831, -6.324, 4.465], [-2.551, -0.0, 4.465], [-2.554, -3.609, 4.463], [-5.116, 0.007, 4.456], [-3.832, 0.899, 4.466], [-3.836, -2.71, 4.468], [-1.281, -2.702, 4.476], [-6.388, -1.794, 5.724], [-3.827, -5.42, 5.722], [-2.556, -4.509, 5.745], [-5.106, -4.522, 5.731], [-5.109, 2.702, 5.735], [-2.555, -0.917, 5.754], [-3.827, 1.803, 5.723], [-5.111, -0.899, 5.737], [-3.834, -1.808, 5.74], [-1.279, -1.816, 5.754], [-2.558, -7.232, 6.965], [-5.102, -3.61, 6.969], [-2.556, -0.014, 6.985], [-3.84, -6.344, 7.001], [-5.118, 0.001, 6.983], [-6.387, -2.724, 7.007], [-3.835, 0.894, 7.017], [-2.557, -3.619, 7.041], [-3.835, -2.712, 7.044], [-1.275, -2.716, 7.054], [-6.412, -1.776, 8.234], [-2.557, -4.577, 8.26], [-3.808, -5.42, 8.258], [-3.818, 1.81, 8.279], [-5.094, 2.695, 8.302], [-5.11, -4.542, 8.292], [-5.117, -0.918, 8.291], [-2.545, -0.957, 8.377], [-3.849, -1.827, 8.359], [-1.256, -1.843, 8.386], [-2.575, -7.061, 9.321], [-5.163, -3.444, 9.306], [-2.492, 0.161, 9.35], [-5.072, 0.145, 9.377], [-1.246, 0.862, 9.569], [-3.763, 0.842, 9.572], [-6.433, -2.787, 9.644], [-4.025, -2.675, 9.67], [-1.094, -2.647, 9.7], [-2.538, -3.936, 10.325], [-5.228, -2.279, 11.588], [-4.361, 1.074, 11.652], [-4.555, -4.685, 12.356], [-3.072, -1.096, 12.387], [-1.133, 0.304, 13.484], [-2.4, -3.389, 13.544], [-6.496, -2.096, 14.073], [-5.257, 1.566, 14.136], [-4.316, -0.758, 14.978], [-5.598, -4.367, 14.995], [-3.405, -3.058, 15.917], [-2.117, 0.55, 15.88], [-2.416, -5.385, 16.698], [-1.155, -1.766, 16.749], [-6.592, -4.078, 17.538], [-5.322, -0.475, 17.528], [-3.122, 0.818, 18.408], [-4.396, -2.757, 18.46], [-2.192, -1.471, 19.261], [-3.435, -5.103, 19.196], [-6.352, -0.159, 20.081], [-5.081, 3.414, 20.108]]}, "structure_relaxed_in_r2scan": {"lattice_angstrom": [[-5.11, 3.613, 0.0], [-2.555, -7.227, 0.0], [1.903, -1.641, 35.127]], "species": ["As", "As", "Sc", "Sc", "As", "As", "Sc", "Sc", "N", "B", "N", "N", "N", "N", "N", "B", "B", "B", "B", "N", "N", "B", "B", "B", "N", "N", "N", "B", "B", "B", "N", "N", "N", "N", "N", "B", "B", "B", "B", "B", "N", "B", "B", "N", "B", "B", "N", "N", "N", "B", "B", "B", "N", "N", "B", "N", "B", "N", "N", "N", "N", "N", "N", "N", "B", "B", "B", "B", "B", "N", "N", "N", "N", "N", "B", "B", "B", "B", "B", "N", "N", "N", "N", "N", "B", "B", "B", "B", "B", "N", "N", "N", "N", "N", "B", "B", "B", "B", "B", "N", "N", "N", "N", "N", "B", "B", "B", "B", "B", "N", "N", "N", "N", "N", "B", "B", "B", "B", "B", "B", "N", "B", "N", "B", "B", "B", "N", "N", "N", "B", "B", "N", "N", "N", "N", "B", "N", "B", "B", "B", "B", "B", "N", "B", "N", "N", "B", "N", "N", "B", "N", "B", "B", "N", "N", "N", "N", "B", "B", "B", "B", "B", "B", "N", "N", "N", "N", "N", "Sc", "Sc", "Sc", "As", "As", "Sc", "Sc", "As", "As", "Sc", "Sc", "As", "As", "Sc", "Sc", "As", "As", "Sc", "Sc", "As", "As", "Sc", "Sc"], "cartesian_positions_angstrom": [[-0.839, -0.752, -14.141], [-2.105, -4.354, -14.099], [-6.229, -3.138, -13.514], [-5.184, 0.713, -12.81], [-4.292, -1.75, -12.442], [-2.743, 1.886, -12.399], [-2.09, -0.598, -11.725], [-2.958, -3.776, -11.632], [-1.336, -2.47, -11.14], [-1.246, -1.807, -9.716], [-5.085, 2.7, -9.606], [-2.556, -4.621, -9.588], [-2.574, -0.906, -9.577], [-5.12, -0.961, -9.528], [-5.069, -4.543, -9.52], [-3.824, 2.022, -9.396], [-3.844, -1.615, -9.379], [-6.357, -1.649, -9.325], [-3.842, -5.273, -9.312], [-1.28, -2.731, -8.352], [-3.835, 0.909, -8.338], [-5.109, 3.592, -8.362], [-2.556, 0.005, -8.343], [-5.121, 0.025, -8.346], [-3.817, -2.718, -8.325], [-6.382, -2.728, -8.306], [-1.274, 0.872, -8.312], [-2.539, -3.587, -8.324], [-5.095, -3.596, -8.315], [-1.272, -1.808, -7.059], [-2.548, -0.897, -7.024], [-5.112, 2.717, -7.03], [-2.557, -4.512, -7.025], [-5.1, -0.898, -7.01], [-5.108, -4.503, -7.001], [-3.839, 1.819, -7.014], [-6.382, -1.792, -6.998], [-3.82, -1.787, -7.006], [-3.837, -5.41, -6.998], [-7.669, -3.613, -5.751], [-1.277, -2.706, -5.758], [-2.554, 0.003, -5.749], [-5.11, 0.002, -5.749], [-3.831, 0.907, -5.75], [-5.106, -3.605, -5.736], [-2.55, -3.604, -5.749], [-3.827, -2.701, -5.746], [-6.388, -2.706, -5.748], [-3.833, -6.317, -5.748], [-3.83, 1.808, -4.468], [-1.274, -1.806, -4.475], [-6.389, -1.804, -4.465], [-5.107, 2.711, -4.473], [-2.558, -4.513, -4.473], [-3.832, -5.419, -4.464], [-5.11, -0.901, -4.468], [-3.831, -1.801, -4.464], [-2.552, -0.904, -4.472], [-5.107, -4.514, -4.467], [-3.832, -2.71, -3.194], [-3.832, 0.903, -3.194], [-1.278, -2.71, -3.194], [-3.832, -6.323, -3.194], [-6.387, -2.71, -3.194], [-2.555, 0.0, -3.194], [-5.11, -3.613, -3.194], [0.0, 0.0, -3.194], [-2.555, -3.613, -3.194], [-5.11, 0.0, -3.194], [-2.555, -0.903, -1.916], [-5.11, -4.517, -1.916], [-5.11, 2.71, -1.916], [-2.555, -4.517, -1.916], [-5.11, -0.903, -1.916], [-3.832, -5.42, -1.916], [-3.832, -1.807, -1.916], [-6.387, -1.807, -1.916], [-1.278, -1.807, -1.916], [-3.832, 1.807, -1.916], [-3.832, -6.323, -0.639], [-3.832, -2.71, -0.639], [-6.387, -2.71, -0.639], [-1.278, -2.71, -0.639], [-3.832, 0.903, -0.639], [-2.555, -3.613, -0.639], [-2.555, 0.0, -0.639], [-5.11, 0.0, -0.639], [-2.555, -7.227, -0.639], [-5.11, -3.613, -0.639], [-2.555, -4.517, 0.639], [-2.555, -0.903, 0.639], [-5.11, -0.903, 0.639], [-5.11, 2.71, 0.639], [-5.11, -4.517, 0.639], [-1.278, -1.807, 0.639], [-3.832, -5.42, 0.639], [-3.832, 1.807, 0.639], [-6.387, -1.807, 0.639], [-3.832, -1.807, 0.639], [-1.278, -2.71, 1.916], [-3.832, -6.323, 1.916], [-3.832, 0.903, 1.916], [-6.387, -2.71, 1.916], [-3.832, -2.71, 1.916], [-2.555, -7.227, 1.916], [-2.555, -3.613, 1.916], [-5.11, -3.613, 1.916], [-5.11, 0.0, 1.916], [-2.555, 0.0, 1.916], [-5.11, 2.71, 3.194], [-2.555, -4.517, 3.194], [-5.11, -4.517, 3.194], [-5.11, -0.903, 3.194], [-2.555, -0.903, 3.194], [-6.387, -1.807, 3.194], [-1.278, -1.807, 3.194], [-3.832, -1.807, 3.194], [-3.832, 1.807, 3.194], [-3.832, -5.42, 3.194], [-2.552, -7.226, 4.464], [-6.383, -2.708, 4.466], [-5.108, -3.614, 4.468], [-3.832, -6.326, 4.464], [-2.555, -0.002, 4.47], [-2.554, -3.615, 4.475], [-5.11, -0.001, 4.476], [-3.831, 0.903, 4.472], [-3.833, -2.71, 4.474], [-1.278, -2.708, 4.476], [-6.388, -1.796, 5.738], [-3.831, -5.424, 5.738], [-2.558, -4.517, 5.74], [-5.107, -4.519, 5.744], [-5.108, 2.709, 5.743], [-2.556, -0.906, 5.756], [-3.832, 1.803, 5.749], [-5.11, -0.901, 5.755], [-3.831, -1.807, 5.762], [-1.279, -1.814, 5.767], [-2.551, -7.216, 6.985], [-5.1, -3.603, 6.992], [-2.556, -0.002, 7.012], [-3.84, -6.33, 7.006], [-5.117, 0.008, 7.037], [-6.375, -2.714, 7.005], [-3.828, 0.903, 7.03], [-2.554, -3.614, 7.053], [-3.834, -2.709, 7.046], [-1.278, -2.711, 7.048], [-6.401, -1.758, 8.256], [-2.551, -4.565, 8.258], [-3.807, -5.394, 8.289], [-3.828, 1.816, 8.318], [-5.092, 2.715, 8.287], [-5.114, -4.52, 8.301], [-5.124, -0.895, 8.32], [-2.554, -0.925, 8.353], [-3.853, -1.803, 8.374], [-1.266, -1.815, 8.381], [-2.588, -7.061, 9.318], [-5.17, -3.438, 9.321], [-2.511, 0.168, 9.364], [-5.104, 0.093, 9.554], [-1.256, 0.871, 9.551], [-3.762, 0.877, 9.577], [-6.448, -2.78, 9.642], [-4.02, -2.672, 9.646], [-1.115, -2.586, 9.64], [-2.476, -3.884, 10.316], [-5.1, -2.146, 11.52], [-4.265, 1.141, 11.645], [-4.469, -4.581, 12.382], [-2.945, -0.988, 12.4], [-1.025, 0.41, 13.54], [-2.334, -3.268, 13.594], [-6.385, -1.967, 14.05], [-5.159, 1.649, 14.16], [-4.219, -0.643, 15.052], [-5.517, -4.258, 15.041], [-3.314, -2.961, 15.952], [-2.019, 0.658, 15.923], [-2.323, -5.29, 16.723], [-1.074, -1.66, 16.796], [-6.508, -3.978, 17.577], [-5.236, -0.371, 17.577], [-3.028, 0.917, 18.444], [-4.303, -2.666, 18.477], [-2.107, -1.374, 19.315], [-3.342, -5.009, 19.213], [-6.278, -0.061, 20.118], [-4.992, 3.508, 20.148]]}}], "notes_on_the_results": {"known_limit": "This design's search didn't favour stoichiometric faces.", "notes": ["the chemical potentials given are in the middle of the range that the two crystals allow; the search could add or remove atoms at those, as if from a reservoir, and the interface energy includes what that gained; had the two crystals been their only source, with pure elements left over, the same cells would give about 3.5 J/m², or less if those elements reacted in turn"]}, "run_times": ["structure search with the learned potential PET-MAD, 5 runs (156 to 232 atoms): 759 to 1,229 s each on 16 vCPUs (AMD EPYC).", "r²SCAN relaxation in our DFT code, 2 runs (191 to 232 atoms): 201 to 313 s each on 16 vCPUs (AMD EPYC).", "r²SCAN single point in our DFT code (232 atoms): 482 s on 16 vCPUs (AMD EPYC).", "r²SCAN single point in our DFT code (191 atoms): 96 s on 16 vCPUs (AMD EPYC)."]}